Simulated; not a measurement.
{"formula": "V3NiP2", "space_group": "Pmc2_1", "property": "relaxed structure and formation energy", "method": {"name": "r²SCAN", "program": "dft", "known_error": "On magnetic metals in our tests, it missed measured formation enthalpies by 0.08 eV per atom and volumes by 2% on average. Its competing phases and elements may have used any of our builds. Put on one zero, their energies agreed within 0.13 meV per atom in nine of ten, but about one magnetic run in fifty ended in another state."}, "notes": ["A learned potential took the relaxation's first steps, and DFT finished it. No distortion of lower symmetry was looked for, except any that an order of spins or orbitals brings, so the crystal may be unstable against one.", "The hull is built from a list of measured and predicted phases of these elements, in the same method. Most of those were relaxed by a learned potential and then loosely by DFT, which in a few left the potential's cell as it was.", "In our tests the cohesive energies of 22 transition metals missed by 0.4 eV per atom on average, and a compound carries its elements' errors in proportion.", "The states at the Fermi level are averaged over about 0.1 eV.", "A label such as V1 counts that element's sites, in the structure's order.", "The formation energy is relative to bcc V, ferromagnetic fcc Ni and black P (measured enthalpies usually start from red P or else from white P, which lies higher).", "r²SCAN can give a metal moments that are too large, or that the real one lacks, and can choose the wrong order."], "values": {"formation_energy_eV_per_atom": -0.802, "energy_above_hull_meV_per_atom": 53, "cohesive_energy_eV_per_atom": 5.04, "band_gap_eV": 0.0, "states_at_fermi_level_per_eV_per_atom": 0.62, "unenhanced_sommerfeld_coefficient_mJ_per_K2_per_mol_of_atoms": 1.46, "density_g_per_cm3": 6.22, "volume_Å3_per_atom": 12.17, "magnetic_order": "antiferromagnetic", "kind_of_order_is_decided_in_this_method": true, "net_moment_μB_per_formula_unit": 0.0, "dimensions_of_bonding": 3, "is_polar": true, "nearest_neighbours_Å": {"Ni–P": 2.19, "V–P": 2.31}, "neighbours": {"V1": "5 P (2 at 2.45, 2 at 2.49 and 1 at 2.51 Å), 4 Ni (2 at 2.67 and 2 at 2.78 Å) and 6 V at 2.75 to 3.24 Å", "V2": "4 P (2 at 2.31, 1 at 2.34 and 1 at 2.40 Å), 2 Ni at 2.58 Å and 6 V at 2.69 to 2.98 Å [VP₄ tetrahedron, angles 94 to 119°]", "V3": "5 P (2 at 2.51 and 3 at 2.53 Å), 8 V at 2.69 to 3.26 Å and 2 Ni at 2.80 and 2.93 Å", "Ni": "4 P (1 at 2.19, 2 at 2.21 and 1 at 2.56 Å) and 8 V at 2.58 to 2.93 Å [NiP₄ tetrahedron, uneven bonds, angles 92 to 120°]", "P1": "2 Ni at 2.21 Å and 7 V at 2.34 to 2.53 Å", "P2": "2 Ni at 2.19 and 2.56 Å and 7 V at 2.31 to 2.53 Å"}, "shortest_distances_of_other_pairs_Å": {"Ni–Ni": 3.37}, "lowest_mixture_of_other_formulas": [{"formula": "V5Ni4P4", "space_group": "I4/m", "share_of_atoms": 0.542, "formation_energy_eV_per_atom": -0.809, "structure_is_by_analogy": true}, {"formula": "V12P7", "space_group": "P-6", "share_of_atoms": 0.396, "formation_energy_eV_per_atom": -0.916, "structure_is_from": "the Materials Project"}, {"formula": "V2P", "space_group": "Pnma", "share_of_atoms": 0.062, "formation_energy_eV_per_atom": -0.871, "structure_is_from": "the Materials Project"}], "energy_above_that_mixture_meV_per_atom": 53}, "structure": {"cell": {"a": 3.369, "b": 7.054, "c": 6.144}, "sites": [["V", "2a", 0, 0.073, 0], ["V", "2a", 0, 0.3073, 0.4037], ["V", "2b", 0.5, 0.4226, 0.0891], ["Ni", "2b", 0.5, 0.1915, 0.6925], ["P", "2a", 0, 0.3767, 0.7861], ["P", "2b", 0.5, 0.1079, 0.2867]], "relaxed_in": "r²SCAN", "before_relaxation": {"source": "a guess, made by putting other elements into another crystal's structure, and relaxing or resizing it with learned potentials", "space_group": "Pmc2_1", "cell": {"a": 3.341, "b": 7.087, "c": 6.146}, "sites": [["V", "2a", 0, 0.0769, 0], ["V", "2a", 0, 0.3088, 0.3986], ["V", "2b", 0.5, 0.4209, 0.088], ["Ni", "2b", 0.5, 0.1923, 0.6873], ["P", "2a", 0, 0.3738, 0.7877], ["P", "2b", 0.5, 0.1053, 0.2878]]}}, "notes_on_the_results": {"notes": ["Through its 5 P, V1 shares edges with 8 V and 4 Ni, and corners with 14 V (V–P–V 110 to 142°) and 2 Ni. Through its 4 P, V2 shares edges with 6 V and 2 Ni, and corners with 12 V (V–P–V 94 to 142°) and 4 Ni. Through its 5 P, V3 shares edges with 10 V and 2 Ni, and corners with 10 V (V–P–V 135 to 138°) and 6 Ni. Through its 4 P, Ni shares edges with 8 V, and corners with 12 V and 4 Ni (Ni–P–Ni 99 to 119°).", "Another structure of this formula, one from the Materials Project in space group Pm, lies 36 meV per atom below the crystal. That structure has a formation energy of −0.838 eV per atom and 12.0 Å³ per atom, and is listed with 18 atoms in its primitive cell. On its own mesh of k-points, that structure's gap is zero in r²SCAN (a full calculation may find another magnetic order, and a gap that differs by about 1 eV).", "The relaxed crystal is itself among the listed phases, one built by analogy with a form of Mn₃NiP₂."]}, "run_times": {"relaxation_and_ground_state": ["The learned potential PET-OMat, first guess at the structure, which DFT may not use (12 atoms): 11 s on 4 vCPUs (AMD EPYC).", "r²SCAN single point, 8 runs (12 atoms): from 15 s (72 k-points, spin-polarised) to 59 s (240 k-points, spin-polarised, light settings) on 4 vCPUs (Intel Xeon), summing to 5.0 min.", "r²SCAN single point, 7 runs (spin-polarised): from 11 s (12 atoms, 240 k-points, light settings) to 2.1 min (24 atoms, 336 k-points) on 16 vCPUs, summing to 3.8 min.", "r²SCAN relaxation, 4 runs (spin-polarised): from 17 s (12 atoms, 270 k-points, 6 steps) to 80 s (24 atoms, 128 k-points, 8 steps) on 16 vCPUs, summing to 3.1 min.", "r²SCAN single point, 3 runs (spin-polarised, light settings): from 91 s (12 atoms, 240 k-points) to 5.0 min (24 atoms, 120 k-points) on 16 vCPUs, summing to 9.3 min.", "r²SCAN single point with band energies (24 atoms, 336 k-points, bands at 147 k-points, spin-polarised): 95 s on 16 vCPUs (AMD EPYC).", "Together these used 5.1 vCPU-hours."]}}